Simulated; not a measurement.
{"formula": "Cs2PIBr6", "space_group": "Fm-3m", "property": "band gap", "method": {"name": "HSE06, without phonons or spin–orbit coupling, but for the values that name the coupling", "program": "dft", "known_error": "In our tests on 27 semiconductors to which it gave under 1 eV, HSE06 missed the measured gap by 0.2 eV on average."}, "notes": ["The change that spin–orbit coupling makes to the gap is from HSE06 made self-consistent with it.", "In our tests on 16 gaps under 4 eV, HSE06 with the coupling was 0.2 eV narrower than measured on average, and it can be 1 eV narrower in an ionic crystal."], "caution": "Some of these results are doubtful; see the notes after them.", "structure": {"cell": {"a": 11.298}, "sites": [["Cs", "8c", 0.25, 0.25, 0.25], ["P", "4a", 0, 0, 0], ["I", "4b", 0.5, 0.5, 0.5], ["Br", "24e", 0.2155, 0, 0]], "relaxed_in": "r²SCAN+rVV10", "starting_structure": "a calculated one from the Alexandria database"}, "values": {"band_gap_eV": 0.08, "gap_type": "indirect", "valence_top_at": "L", "conduction_bottom_at": "X", "least_direct_gap_eV": 0.84, "least_direct_gap_at": "X", "band_gap_with_spin_orbit_eV": 0.0}, "ground_state": {"method": "r²SCAN+rVV10", "program": "dft", "energy_above_hull_meV_per_atom": 86, "band_gap_eV": 0.0, "band_gap_with_spin_orbit_eV": 0.0, "magnetic_order": "none"}, "notes_on_the_results": {"notes": ["With the coupling, any gap is under 0.05 eV.", "The remaining notes are on the crystal's structure and ground state.", "The crystal's relaxation began in space group I4/mmm with 10 atoms in the primitive cell, and ended within 0.03 Å of the higher symmetry of space group Fm-3m.", "The ground state's bands, in r²SCAN+rVV10, touch or overlap only slightly, and that functional can close a real gap.", "Spin–orbit coupling takes the ground state's density of states at the Fermi level from 0.10 to 0.05 per eV per atom."]}, "run_times": {"this_property": ["HSE06 single point with band energies, 4 runs (10 atoms): from 9 s (3×3×3 k-mesh, bands at 3 k-points) to 28 s (4×4×4 k-mesh, bands at 1 k-point) on 16 vCPUs, summing to 80 s.", "HSE06+SOC single point with band energies (10 atoms, 3×3×3 k-mesh, bands at 2 k-points): 4.9 min on 16 vCPUs (Intel Xeon).", "Together these used 1.7 vCPU-hours."]}}